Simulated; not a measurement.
{"material": "amorphous Sr₀.₈Ta₀.₂O₁.₁₁N₀.₁₂ on Si", "family": "amorphous insulators on silicon, germanium and other cubic channels", "design": {"channel": "Si", "host": "Sr", "guest": "Ta", "share": 0.2, "nitrogen": 0.1}, "what": "one cell of amorphous Sr₀.₈Ta₀.₂O₁.₁₁N₀.₁₂", "formula": "Sr36Ta9N5O51", "method": "Quenched from the melt with the learned potential PET-MAD, which also gave the vibrations, and relaxed with its cell in r²SCAN (our DFT code). The gap with vibrations is from one snapshot, so its difference from the gap at rest is noisy. A gap is at Γ. It passes over one filled level for every 20 anions, and up to as many empty ones that are spread over fewer than ten atoms. Our DFT code is version 0.2.0, and VASP is version 6.6.1, in our patched build r10. PET-MAD gives forces in two ways, as the gradient of its energy and by a quicker direct prediction, which needn't agree with it. This cell was quenched with the gradient, and the glasses in the method's own check against measurements with the direct forces. The optical permittivity is from r²SCAN in VASP.", "check_against_measurements": {"summary": "This method failed its check, against internal photoemission from one group on 12 channels and photoemission from seven groups on silicon. Between channels, a change in the insulator's conduction edge over the channel's valence edge was 0.68 eV off (root mean square), where 0.5 was allowed and predicting no change gives 0.70. A change of insulator was 0.69 eV off for electrons, against 0.64, and 0.87 for holes, against 0.92. Without silica, both were about twice as far off as predicting no change. Against internal photoemission, the conduction edges of insulators other than silica lay 0.5 eV too low on silicon, on average, and 0.5 eV too high on germanium. Barriers for holes were 0.7 eV too high on average, and Al₂O₃'s and HfO₂'s on silicon 0.9 to 2.3 eV too high. Nine of the alloy channels weren't compared, SiGe among them. The channel's gap, which the barrier for electrons subtracts, is unchecked, as are the density, the permittivity and the bonds.", "properties": {}}, "caveats": ["By our own rule, a cell is partly crystallised if its cations' strongest Bragg peak is over half a perfect crystal's. Glassy ones have 0.15 to 0.4 of it, and some lie between.", "The hybrid's gaps of these glasses can miss those of real films by about 2 eV either way. Silica's is 9.9 eV against a measured 8.9 (Afanas'ev and Stesmans, 2000)."], "quench_ps": 13.8, "partly_crystallised": false, "density_g_cm3": 4.945, "optical_permittivity_zz": 3.272, "gap_ev": {"r2scan": 2.733, "hse06": 3.652, "dielectric_dependent_pbe0": 4.834, "dielectric_dependent_pbe0_with_vibrations": 4.54}, "cations": {"Sr": {"anions_around": 5.667, "median_bond_angstrom": 2.548}, "Ta": {"anions_around": 4.444, "median_bond_angstrom": 1.894}}, "largest_force_left_ev_angstrom": 0.058, "structure_from_learned_potential": {"lattice_angstrom": [[12.348, 0.0, 0.0], [0.0, 12.348, 0.0], [0.0, 0.0, 12.348]], "sites_fractional": [["Sr", 0.2911, 0.6051, 0.6135], ["Sr", 0.2627, 0.6504, 0.118], ["O", 0.761, 0.4165, 0.6204], ["Sr", 0.7574, 0.4914, 0.8073], ["Sr", 0.7448, 0.8018, 0.9256], ["O", 0.4107, 0.5636, 0.7775], ["O", 0.9348, 0.7333, 0.9634], ["Sr", 0.2061, 0.7551, 0.3448], ["O", 0.0457, 0.3495, 0.6589], ["O", 0.3742, 0.2443, 0.3048], ["Sr", 0.7818, 0.5091, 0.388], ["N", 0.6374, 0.6728, 0.7896], ["O", 0.8567, 0.5261, 0.2002], ["Sr", 0.6969, 0.1021, 0.8084], ["Sr", 0.2151, 0.0225, 0.569], ["Sr", 0.7171, 0.0692, 0.4655], ["Sr", 0.4822, 0.143, 0.6509], ["Ta", 0.7691, 0.2692, 0.0308], ["O", 0.418, 0.9949, 0.1691], ["O", 0.6055, 0.6236, 0.3222], ["Sr", 0.1086, 0.5087, 0.3552], ["O", 0.1706, 0.2884, 0.8249], ["O", 0.5697, 0.958, 0.6922], ["O", 0.4067, 0.7181, 0.2564], ["O", 0.8269, 0.9101, 0.4948], ["Ta", 0.4798, 0.8738, 0.6074], ["O", 0.5837, 0.491, 0.9271], ["N", 0.3124, 0.9653, 0.9643], ["Sr", 0.5986, 0.5801, 0.5712], ["O", 0.2243, 0.4874, 0.0275], ["Sr", 0.6971, 0.7898, 0.3754], ["Sr", 0.5191, 0.815, 0.1184], ["N", 0.141, 0.6802, 0.798], ["Sr", 0.3063, 0.3819, 0.1711], ["Sr", 0.5773, 0.3034, 0.2911], ["O", 0.6935, 0.1803, 0.6318], ["O", 0.4093, 0.9789, 0.5235], ["O", 0.3664, 0.7992, 0.6736], ["N", 0.2869, 0.3986, 0.644], ["Sr", 0.1995, 0.4859, 0.8436], ["Sr", 0.4587, 0.0631, 0.3488], ["O", 0.4909, 0.471, 0.2186], ["O", 0.5178, 0.1809, 0.8407], ["O", 0.9153, 0.2676, 0.0664], ["Sr", 0.9682, 0.9575, 0.372], ["Ta", 0.994, 0.6568, 0.8433], ["O", 0.4263, 0.5709, 0.4709], ["O", 0.1607, 0.2091, 0.521], ["O", 0.9241, 0.14, 0.7079], ["Ta", 0.2782, 0.973, 0.1113], ["Sr", 0.6717, 0.5535, 0.1387], ["O", 0.7642, 0.2658, 0.4292], ["Sr", 0.7305, 0.963, 0.1502], ["Sr", 0.4519, 0.3592, 0.8036], ["O", 0.5378, 0.3495, 0.6379], ["O", 0.0116, 0.0798, 0.9112], ["Sr", 0.9741, 0.2985, 0.8352], ["O", 0.5722, 0.7829, 0.5339], ["O", 0.1272, 0.6354, 0.5105], ["Sr", 0.4997, 0.0699, 0.9925], ["O", 0.0922, 0.6432, 0.2132], ["O", 0.6314, 0.9762, 0.3151], ["O", 0.1856, 0.094, 0.1326], ["O", 0.9526, 0.4214, 0.4346], ["O", 0.7101, 0.7545, 0.1262], ["O", 0.8381, 0.9362, 0.795], ["O", 0.5496, 0.1999, 0.467], ["Sr", 0.9213, 0.7255, 0.1572], ["Sr", 0.2133, 0.1088, 0.8724], ["Sr", 0.1717, 0.199, 0.3163], ["Ta", 0.1915, 0.2848, 0.6621], ["O", 0.9126, 0.6907, 0.7166], ["O", 0.2205, 0.8435, 0.1602], ["O", 0.4442, 0.7062, 0.9705], ["Ta", 0.4525, 0.5858, 0.3182], ["N", 0.9751, 0.505, 0.8661], ["O", 0.9806, 0.1448, 0.3254], ["O", 0.6186, 0.9298, 0.987], ["O", 0.1315, 0.8945, 0.454], ["O", 0.0893, 0.9594, 0.7181], ["Sr", 0.7626, 0.7984, 0.641], ["Sr", 0.0306, 0.4787, 0.0893], ["Sr", 0.4061, 0.3595, 0.4806], ["Sr", 0.993, 0.0815, 0.1168], ["O", 0.9129, 0.9218, 0.1912], ["O", 0.6999, 0.3464, 0.1393], ["O", 0.1085, 0.356, 0.2282], ["O", 0.7189, 0.1296, 0.0353], ["O", 0.7751, 0.6521, 0.5096], ["O", 0.6057, 0.4186, 0.4438], ["Sr", 0.9602, 0.5213, 0.5983], ["Sr", 0.908, 0.3192, 0.2714], ["O", 0.2856, 0.1546, 0.6962], ["Sr", 0.9527, 0.245, 0.5221], ["Ta", 0.6672, 0.3121, 0.5508], ["Sr", 0.2968, 0.7963, 0.8556], ["Sr", 0.0584, 0.7854, 0.6054], ["Ta", 0.9647, 0.0186, 0.7819], ["Ta", 0.5198, 0.616, 0.869], ["O", 0.2992, 0.5342, 0.2933], ["O", 0.7688, 0.3077, 0.8849]]}, "structure_after_r2scan": {"lattice_angstrom": [[12.419, 0.016, 0.178], [0.016, 12.514, -0.021], [0.178, -0.021, 12.253]], "sites_fractional": [["Sr", 0.287, 0.5915, 0.6096], ["Sr", 0.2663, 0.6562, 0.1153], ["O", 0.7624, 0.399, 0.6274], ["Sr", 0.7577, 0.4852, 0.8095], ["Sr", 0.7531, 0.8026, 0.9295], ["O", 0.4303, 0.598, 0.7537], ["O", 0.94, 0.7361, 0.9656], ["Sr", 0.2077, 0.7554, 0.3497], ["O", 0.0517, 0.3535, 0.6615], ["O", 0.374, 0.2504, 0.3024], ["Sr", 0.7816, 0.5092, 0.396], ["N", 0.6567, 0.6694, 0.8021], ["O", 0.8611, 0.5312, 0.2069], ["Sr", 0.7104, 0.1299, 0.8107], ["Sr", 0.2103, 0.0309, 0.5608], ["Sr", 0.7151, 0.0722, 0.4475], ["Sr", 0.4815, 0.135, 0.6469], ["Ta", 0.7908, 0.2741, 0.0416], ["O", 0.4158, 0.9974, 0.1446], ["O", 0.6046, 0.6207, 0.3275], ["Sr", 0.1094, 0.5127, 0.3527], ["O", 0.1675, 0.2836, 0.8282], ["O", 0.4734, 0.9333, 0.7329], ["O", 0.4124, 0.7204, 0.2611], ["O", 0.8091, 0.9091, 0.4863], ["Ta", 0.4421, 0.8683, 0.603], ["O", 0.5713, 0.4825, 0.9112], ["N", 0.2879, 0.9465, 0.9555], ["Sr", 0.587, 0.5828, 0.5759], ["O", 0.2308, 0.4912, 0.0272], ["Sr", 0.6839, 0.7913, 0.3829], ["Sr", 0.5248, 0.8207, 0.1272], ["N", 0.1472, 0.6737, 0.8054], ["Sr", 0.3115, 0.3879, 0.1694], ["Sr", 0.5768, 0.3076, 0.2896], ["O", 0.6854, 0.1672, 0.6241], ["O", 0.4068, 0.9832, 0.5142], ["O", 0.3134, 0.7952, 0.6313], ["N", 0.2927, 0.3949, 0.6547], ["Sr", 0.1946, 0.4808, 0.8459], ["Sr", 0.4553, 0.0659, 0.3339], ["O", 0.4943, 0.473, 0.2167], ["O", 0.5232, 0.1752, 0.8369], ["O", 0.935, 0.2979, 0.0631], ["Sr", 0.9665, 0.9571, 0.3782], ["Ta", 0.9977, 0.6581, 0.8445], ["O", 0.4238, 0.5614, 0.4692], ["O", 0.1657, 0.2165, 0.5201], ["O", 0.9174, 0.1482, 0.7101], ["Ta", 0.2725, 0.9695, 0.1059], ["Sr", 0.6807, 0.5588, 0.1465], ["O", 0.7673, 0.2654, 0.428], ["Sr", 0.7339, 0.9619, 0.15], ["Sr", 0.4545, 0.3515, 0.8096], ["O", 0.5351, 0.335, 0.6394], ["O", 0.002, 0.0845, 0.9108], ["Sr", 0.9762, 0.3022, 0.8377], ["O", 0.5582, 0.7874, 0.5519], ["O", 0.1259, 0.6303, 0.5131], ["Sr", 0.4804, 0.0149, 0.9292], ["O", 0.095, 0.6454, 0.2118], ["O", 0.6202, 0.9679, 0.3088], ["O", 0.1819, 0.0902, 0.1294], ["O", 0.9536, 0.4256, 0.4385], ["O", 0.7138, 0.7543, 0.1294], ["O", 0.8346, 0.943, 0.7934], ["O", 0.5489, 0.1956, 0.4572], ["Sr", 0.926, 0.7301, 0.1615], ["Sr", 0.2006, 0.0997, 0.8695], ["Sr", 0.1731, 0.2017, 0.311], ["Ta", 0.1947, 0.2844, 0.6654], ["O", 0.9308, 0.7007, 0.7129], ["O", 0.2263, 0.8461, 0.1754], ["O", 0.4542, 0.71, 0.9713], ["Ta", 0.4517, 0.5853, 0.3168], ["N", 0.9723, 0.5083, 0.8636], ["O", 0.982, 0.1466, 0.3294], ["O", 0.6311, 0.9344, 0.9892], ["O", 0.129, 0.8951, 0.4566], ["O", 0.0858, 0.9723, 0.7148], ["Sr", 0.771, 0.7934, 0.6414], ["Sr", 0.0343, 0.4837, 0.0929], ["Sr", 0.4087, 0.3522, 0.4826], ["Sr", 0.9865, 0.084, 0.1198], ["O", 0.915, 0.9233, 0.1969], ["O", 0.7124, 0.3466, 0.1491], ["O", 0.1131, 0.3596, 0.2309], ["O", 0.7824, 0.13, 0.0617], ["O", 0.7635, 0.6492, 0.5185], ["O", 0.6086, 0.4146, 0.4503], ["Sr", 0.9696, 0.5264, 0.6018], ["Sr", 0.9138, 0.3227, 0.2773], ["O", 0.2839, 0.153, 0.6947], ["Sr", 0.9529, 0.2521, 0.5272], ["Ta", 0.6675, 0.3063, 0.5513], ["Sr", 0.3075, 0.7847, 0.841], ["Sr", 0.0927, 0.787, 0.6209], ["Ta", 0.9585, 0.0258, 0.7801], ["Ta", 0.528, 0.6195, 0.8661], ["O", 0.2998, 0.5414, 0.2882], ["O", 0.7715, 0.3032, 0.8936]]}, "run_times": ["r²SCAN and HSE06 on the channel's crystal in our DFT code (8 atoms): 26 s on 16 vCPUs (Intel Xeon).", "melt and quench of the insulator on the channel with PET-MAD, 10 runs (215 atoms): 377 to 1,113 s each on 16 vCPUs (AMD EPYC, Intel Xeon).", "r²SCAN relaxation of the stack in our DFT code, 10 runs (215 atoms): 126 to 241 s each on 16 vCPUs (AMD EPYC, Intel Xeon).", "melt, quench and vibrations of the glass with PET-MAD, on its energy's gradient, 6 runs (101 atoms): 3,227 to 3,886 s each on 4 vCPUs (AMD EPYC).", "r²SCAN relaxation of the glass in our DFT code, 6 runs (101 atoms): 283 to 1,439 s each on 16 vCPUs (AMD EPYC, Intel Xeon).", "levels of the glass in our DFT code, once with HSE06 and twice with dielectric-dependent PBE0, 6 runs (101 atoms): 286 to 399 s each on 16 vCPUs (AMD EPYC)."]}